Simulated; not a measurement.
{"formula": "Co3Si", "space_group": "Pnma", "property": "magnetic ground state among collinear orders", "method": {"name": "r²SCAN", "program": "dft", "known_error": "On metals of V to Ni other than oxides and halides in our tests, it told rightly whether a magnet has a net moment or is an antiferromagnet in 82 of 96, made strong magnets' net moments 14% too large on average, and gave moments to 13 of 22 that have no magnetic order. Its competing phases and elements may have used any of our builds. Put on one zero, their energies agreed within 0.13 meV per atom in nine of ten, but about one magnetic run in fifty ended in another state."}, "notes": ["The moments are spins alone, and a site's is that within a sphere whose radius is about 0.4 of its atom's shortest bond.", "A label such as Co1 counts that element's sites, in the structure's order.", "Moments that are too large can reverse the polarisation's sign, as they do in iron.", "r²SCAN puts the magnetic metals Cr, Fe and Co too low in energy beside many of their compounds, so one that has been made can seem unstable, most of all where that element is among its competing phases.", "In our tests r²SCAN made most magnetic metals' net moments too large, a few by over half. A weak moment can be several times too large, and even a large one may not be real."], "caution": "Some of these results are doubtful; see the notes after them.", "structure": {"cell": {"a": 4.702, "b": 7.616, "c": 4.732}, "sites": [["Co", "4c", 0.0137, 0.25, 0.0507], ["Co", "8d", 0.2091, 0.5092, 0.2925], ["Si", "4c", 0.0324, 0.25, 0.5432]], "relaxed_in": "r²SCAN", "starting_structure": "a calculated one from the Alexandria database"}, "values": {"magnetic_order": "ferrimagnetic", "kind_of_order_is_decided_in_this_method": true, "net_moment_μB_per_formula_unit": 0.43, "magnetisation_T": 0.12, "site_moments_μB": {"Co1": 0.46, "Co2": [1.53, -1.49]}, "spin_polarisation_at_fermi_level_percent": -30, "list_of_orders": [{"order": "parallel spins", "energy_meV_per_magnetic_atom": 0}, {"order": "spins opposed in none of the Co2–Co2 pairs at 2.39 Å, none at 2.42 Å and all at 3.61 Å (1.5 μB on only 2/3 of the Co)", "energy_meV_per_magnetic_atom": 0.0}, {"order": "spins opposed in none of the Co2–Co2 pairs at 2.39 Å, none of the Co1–Co2 pairs at 2.41 Å, all of the Co2–Co2 pairs at 2.42 Å and none at 3.61 Å", "energy_meV_per_magnetic_atom": 144}, {"order": "spins opposed in all of the Co2–Co2 pairs at 2.39 Å, none of the Co1–Co2 pairs at 2.41 Å, none of the Co2–Co2 pairs at 2.42 Å and none at 3.61 Å", "energy_meV_per_magnetic_atom": 158}]}, "ground_state": {"method": "r²SCAN", "program": "dft", "energy_above_hull_meV_per_atom": 96}, "notes_on_the_results": {"notes": ["By their coarse meshes of k-points, the list's energies can be several meV off.", "The polarisation is averaged over about 0.1 eV, and is negative since it favours the minority spin.", "The crystal lies 96 meV per atom above another structure of this formula, one built by analogy with a form of Fe₃Si, in space group Fm-3m.", "Spins are parallel out to 3.40 Å, and opposed in all of the Co2–Co2 pairs at 3.67 Å and in none at 3.89 Å. That leaves out the Co atoms with smaller moments.", "This is the lowest state found from 11 collinear starts. The list's distances and energies, per magnetic atom, are from rougher runs with fewer k-points, on the structure relaxed from parallel spins. The order that ends lowest has none of Co2–Co2 at 2.39 Å, half of Co1–Co2 at 2.41 Å, none of Co2–Co2 at 2.42 Å and all at 3.61 Å opposed. With the two compared states relaxed and with the full k-points, this state lies 15.0 meV per magnetic atom below parallel spins. The list leaves out further states, from +155 up. The atoms that count as magnetic here are 2/3 of the Co.", "In its magnetic order, a distortion shifts atoms by up to 0.02 Å, which is averaged out in the structure that is given."]}}